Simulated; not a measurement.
{"material": "A free film of tetragonal (P4₂/nmc) ZrO2 with (100) faces, 8 layers of cations thick, at its crystal's own lattice, with 1 × (NH3 taken up) on each face of the cell", "series": ["A free film of tetragonal (P4₂/nmc) ZrO2 with (100) faces, 8 layers of cations thick, at its crystal's own lattice, with both faces ended alike. What changes is the ending.", "A free film of a compound in the phase tetragonal (P4₂/nmc) with (100) faces, 8 layers of cations thick, at its crystal's own lattice, with 1 × (NH3 taken up) on each face of the cell. What changes is the compound.", "A free film of ZrO2 with faces that come from the fluorite cube's {110}, 8 layers of cations thick, at its crystal's own lattice, with 1 × (NH3 taken up) on each face of the cell. What changes is the phase and its face.", "A free film of tetragonal (P4₂/nmc) ZrO2 with (100) faces, 8 layers of cations thick, at its crystal's own lattice, with n × (NH3 taken up) on each face of the cell. What changes is the number n."], "method": "Plane-wave PAW DFT in VASP 6.6.1, with static nuclei and a 600 eV cutoff, on a neutral periodic film of Zr16O32H6N2 with 14 Å of vacuum and a dipole correction. It was cut from the crystal's r²SCAN+rVV10 structure (indexed on a cell of 3.595, 3.595 and 5.204 Å at 90.0°, 90.0° and 90.0°), with a face of 5.204 × 7.189 Å at 90.0°. Energies are on a 2×1 k-mesh that is shifted off Γ. Levels are on a 2×2 one with Γ, which can miss a band's edge, and so are HSE06's energies, as differences from r²SCAN+rVV10's. One-shot HSE06 is HSE06's energy and levels on r²SCAN+rVV10's orbitals, without self-consistency. There is no vibrational energy, substrate or electrode. The learned potential PET-MAD, with an electrostatic term of ours, relaxed 483 arrangements of a face on 1 cut of the crystal, with the inside held, and then 83 whole films. It also relaxed 2 starts made from the forms that like films take at another thickness or strain, in a smaller cell or in a like compound. This film comes from such a start. With steps from PET-MAD, r²SCAN+rVV10 relaxed 5 structures, and this is the lowest that keeps the phase. The others ended +0.13, +0.29, -0.65 and -0.65 eV from it. One that only DFT keeps may have little or no barrier against leaving its phase. No larger cell was searched, and no other phase unless this film or a like one fell into it. Every atom was free, with no symmetry. The other functionals' values are single points on that structure and on its crystal's. By our own marks, a film keeps its phase if at most a twentieth of its middle layers' bonds break, as few are new, and as vectors they lie within 0.3 Å of the crystal's on average, and keep 40% of the differences between their lengths. A bond that moves by over 1.2 Å counts as broken.", "known_errors": ["r²SCAN+rVV10's adsorption energies of water, with no vibrations, against 10 heats measured on oxides' powders: 39% off on average (our mark is 25%), and 10 are too large in size; the changes between them are 59% off (mark 50%), and 26 of 33 go the right way. This missed our marks.", "r²SCAN+rVV10's adsorption energies of water and ammonia, with no vibrations, against 6 from thermal desorption off single faces of TiO2 and MgO: 24% off on average (our mark is 25%), and 5 are too large in size; the changes between them are 40% off (mark 50%), and 6 of 6 go the right way. This met our marks.", "r²SCAN+rVV10's surface energies with water, against 7 measured on powders: 62% off on average (our mark is 25%), and 0 are too large in size; the changes between them are 92% off (mark 50%), and 13 of 17 go the right way. This missed our marks.", "The crystals' ionisation energies in HSE06, one-shot or self-consistent, against 9 from photoemission on oxides and GaN: 7% off on average (our mark is 10%), and 3 are too large in size; the changes between them are 71% off (mark 50%), and 24 of 27 go the right way. This missed our marks.", "A search with twice the effort, from another seed, found a lower form, by over 0.02 J/m², in 3 of 34 films with an ending or moved ions that keep their phase. The largest gain was 0.09 J/m², or 8% of their mean surface energy.", "The records give the forms so found, but a film with no such start may have missed as much.", "With hydrogen on the faces, the levels depend on which of several nearly tied arrangements is lowest. In 33 of our first 94 watered films with several forms, those within 0.1 eV of each other differed by over 0.5 eV in the vacuum's step, and by up to 1.9 eV, or 30% of an ionisation energy.", "In PBEsol, Quantum ESPRESSO's energies for each area differ from VASP's by 1.1% on average, in 82 of our bare films.", "On average over the 319 of our bare ZrO2 films that had both, one-shot HSE06 differs from self-consistent HSE06 by 0.2% in the energy for each area, +0.05 eV (+0.6%) in the ionisation energy and +0.12 eV (+2.4%) in the gap."], "doubts": ["Some of these results are doubtful; see the notes after them."], "thickness_at_the_crystal's_density_nm": 1.44, "r²SCAN+rVV10_phase": "Of the 96 bonds that its middle has as cut, it has broken 2, and it has made 0 new. As vectors they lie 0.18 Å from the crystal's, and have 98% of the differences between their lengths. The coordination there is 6.5. So it keeps its phase. It is only metastable, as another film that was found lies 0.65 eV a cell (41 meV per cation) lower in r²SCAN+rVV10, at the same lattice. Of the 96 bonds that that one's middle has as cut, it has broken 12, and it has made 0 new. As vectors they lie 0.37 Å from the crystal's, and have 119% of the differences between their lengths. The coordination there is 6.3. So it has left its phase, as it was cut. Of the compound's crystals that we calculated, each turned and strained to fit, the nearest to its middle is tetragonal (P4₂/nmc), with the atoms a root-mean-square 0.21 Å off, and the next is cubic P-43m (the rhombohedral R3m phase before any strain), at 0.29 Å. That is no close fit.", "energies": {"about": "The film's energy over that of its crystal and the gases, for the area of its two faces, so it's their mean. The cell takes up 2 NH3, as free molecules at 0 K.", "surface_energy_J_per_m2": {"r²SCAN+rVV10": 1.219, "r²SCAN": 1.042, "PBEsol": 0.936, "LDA": 1.014, "one-shot HSE06": 0.954, "spread_as_percent_of_the_main_value": 23}, "the_compound's_usual_phase": "monoclinic (P2₁/c)", "the_film's_energy_over_that_phase's_crystal_and_the_gases_meV_per_cation": {"r²SCAN+rVV10": 416.7, "r²SCAN": 383.8, "PBEsol": 351.9, "LDA": 350.6, "one-shot HSE06": 375.1}, "its_own_crystal's_part_of_that_meV_per_cation": {"r²SCAN+rVV10": 60.9, "r²SCAN": 79.8, "PBEsol": 78.7, "LDA": 54.7, "one-shot HSE06": 96.6}, "coverage": "2.67 × (NH3 taken up) per nm²", "energy_of_the_change_from_the_bare_film_eV": {"for": "each (NH3 taken up)", "r²SCAN+rVV10": -0.848, "r²SCAN": -0.631, "PBEsol": -0.601, "LDA": -1.045, "one-shot HSE06": -0.492, "methods_agree_on_the_sign": "yes"}}, "r²SCAN+rVV10_stress": {"about": "The film's stress beyond its crystal's, as the mean of its two faces. It's positive where a face would shrink, and x is along the cell's first axis.", "surface_stress_N_per_m": {"xx": -1.92, "yy": 2.06, "xy": 0.68}}, "levels_eV": {"the_top's_vacuum_over_the_bottom's": {"r²SCAN+rVV10": -0.01, "r²SCAN": -0.01, "PBEsol": -0.01, "LDA": -0.01}, "about_the_edges": "Against the vacuum beside each face. The film's own edges are its last filled and first empty levels, wherever in the film they lie. The crystal's edges are those of the bulk, placed by the mean potential at the middle layers' cations, so they leave out surface states and confinement.", "the_film's_own_edges": {"r²SCAN+rVV10": {"top": {"ionisation_energy": 5.67, "electron_affinity": 1.76}, "bottom": {"ionisation_energy": 5.68, "electron_affinity": 1.76}, "gap": 3.92}, "one-shot HSE06": {"top": {"ionisation_energy": 6.35, "electron_affinity": 1.28}, "bottom": {"ionisation_energy": 6.36, "electron_affinity": 1.28}, "gap": 5.07}}, "the_crystal's_edges": {"r²SCAN+rVV10": {"top": {"ionisation_energy": 6.32, "electron_affinity": 1.74}, "bottom": {"ionisation_energy": 6.33, "electron_affinity": 1.75}, "gap": 4.58}, "one-shot HSE06": {"top": {"ionisation_energy": 7.04, "electron_affinity": 1.26}, "bottom": {"ionisation_energy": 7.05, "electron_affinity": 1.26}, "gap": 5.79}}}, "r²SCAN+rVV10_structure": {"about": "Coordinations are Hoppe's effective ones, with their weighted bond lengths. An anion's charge is Bader's, with its hydrogens'. A face's anions are those down to 1.2 Å under its outer layer of cations.", "space_group_within_0.05_A": "P-1", "its_cut_leaves_two_like_faces": true, "the_crystal": {"coordination": 6.7, "bond_A": 2.156, "bader_charge_e": 2.69, "anions": ["8 O on 4 cations at 2.23 Å, -1.34 e"]}, "layers_of_cations_from_the_top": {"coordination": [5.9, 6.8, 6.3, 6.6, 6.6, 6.4, 6.9, 5.9], "bond_A": [2.106, 2.167, 2.142, 2.152, 2.152, 2.142, 2.168, 2.106], "bader_charge_e": [2.62, 2.69, 2.68, 2.69, 2.69, 2.68, 2.69, 2.62]}, "spacings_between_them_A": [1.428, 2.081, 1.622, 1.968, 1.623, 2.078, 1.43], "their_changes_from_the_crystal's_percent": [-20.5, 15.8, -9.7, 9.5, -9.7, 15.6, -20.4], "each_face's_anions_and_any_foreign_ones_inside": {"top": ["1 NH2 on 1 cation at 2.12 Å, -0.62 e", "3 O on 3 cations at 2.11 Å, -1.31 e", "1 OH on 2 cations at 2.20 Å, -0.73 e"], "bottom": ["1 NH2 on 1 cation at 2.12 Å, -0.62 e", "3 O on 3 cations at 2.11 Å, -1.31 e", "1 OH on 2 cations at 2.20 Å, -0.73 e"]}, "cell_A": [[5.204, 0.0, 0.0], [0.0, 7.189, 0.0], [0.0, 0.0, 31.6]], "fractional_positions": {"H": "0.0197 0.3879 0.7779; 0.8343 0.2041 0.7743; 0.7484 0.4852 0.7273; 0.7510 0.2651 0.2728; 0.6643 0.5469 0.2257; 0.4790 0.3632 0.2221", "N": "0.9391 0.2968 0.7574; 0.5596 0.4541 0.2427", "O": "0.7373 0.5765 0.7041; 0.3094 0.9844 0.7030; 0.8284 0.9889 0.6995; 0.2428 0.4931 0.6959; 0.8365 0.2688 0.6472; 0.3472 0.2345 0.6426; 0.3450 0.7573 0.6408; 0.8400 0.7467 0.6393; 0.7090 0.0138 0.5878; 0.2217 0.4983 0.5878; 0.7189 0.4932 0.5857; 0.1998 0.9994 0.5806; 0.3051 0.2545 0.5294; 0.8055 0.7525 0.5282; 0.8047 0.2486 0.5282; 0.3100 0.7456 0.5280; 0.1880 0.0048 0.4720; 0.6935 0.5020 0.4719; 0.6926 0.9979 0.4719; 0.1932 0.4959 0.4707; 0.2983 0.7509 0.4195; 0.7795 0.2576 0.4145; 0.7891 0.7366 0.4123; 0.2767 0.2522 0.4123; 0.6589 0.0039 0.3609; 0.1539 0.9933 0.3594; 0.1519 0.5162 0.3576; 0.6625 0.4817 0.3529; 0.2562 0.2577 0.3043; 0.6707 0.7618 0.3007; 0.1896 0.7665 0.2971; 0.7619 0.1740 0.2961", "Zr": "0.0853 0.2192 0.6972; 0.0740 0.7511 0.6900; 0.5771 0.9973 0.6509; 0.5358 0.4959 0.6459; 0.0138 0.2505 0.5841; 0.0237 0.7470 0.5810; 0.5047 0.0025 0.5320; 0.5101 0.4982 0.5304; 0.9882 0.2523 0.4697; 0.9935 0.7476 0.4681; 0.4743 0.0031 0.4192; 0.4848 0.4999 0.4159; 0.9631 0.2549 0.3544; 0.9219 0.7534 0.3493; 0.4252 0.9997 0.3102; 0.4136 0.5316 0.3029"}}, "notes_on_the_results": {"doubts": ["Any faces with which it leaves its phase are passed over, so its faces needn't be those that it has at other thicknesses.", "No barrier towards the lower film was calculated, so this one may only rest on a shoulder on the way there.", "The bare film leaves this phase, so the energy of the change from it includes that, and is only rough. "]}, "run_times": ["a crystal's r²SCAN+rVV10 relaxation in VASP, with steps from PET-MAD, 10 runs (12 to 24 atoms): 274 to 1,537 s each on 16 vCPUs (AMD EPYC, Intel Xeon).", "a search of the faces with the learned potential PET-MAD, 5 runs (48 to 56 atoms): 190 to 544 s each on 16 vCPUs (AMD EPYC, Intel Xeon).", "a film's r²SCAN+rVV10 relaxation in VASP, with steps from PET-MAD, 15 runs (48 to 56 atoms): 285 to 2,186 s each on 16 vCPUs (AMD EPYC, Intel Xeon).", "relaxations with the learned potential PET-MAD, 4 runs (48 to 56 atoms): 53 to 116 s each on 8 vCPUs (AMD EPYC, Intel Xeon).", "a film's single points in VASP, in r²SCAN+rVV10, r²SCAN, PBEsol and the LDA, with Bader's charges by critic2, 2 runs (48 to 56 atoms): 654 to 1,247 s each on 16 vCPUs (AMD EPYC).", "a film's one-shot HSE06 single point in VASP, after one in r²SCAN+rVV10, 2 runs (48 to 56 atoms): 587 to 785 s each on 16 vCPUs (Intel Xeon).", "a crystal's single points in VASP, in r²SCAN+rVV10, r²SCAN, PBEsol and the LDA, with Bader's charges by critic2 (12 atoms): 193 s on 8 vCPUs (AMD EPYC).", "a crystal's one-shot HSE06 single point in VASP, after one in r²SCAN+rVV10, 3 runs (12 atoms): 183 to 250 s each on 8 vCPUs (AMD EPYC).", "a crystal's single points in VASP, in r²SCAN+rVV10, r²SCAN, PBEsol and the LDA, with Bader's charges by critic2, 2 runs (12 atoms): 155 to 179 s each on 16 vCPUs (AMD EPYC).", "a film's HSE06 single point in VASP, after one in r²SCAN+rVV10 (48 atoms): 3,158 s on 32 vCPUs (AMD EPYC).", "a crystal's HSE06 single point in VASP, after one in r²SCAN+rVV10 (12 atoms): 925 s on 32 vCPUs (AMD EPYC).", "a crystal's r²SCAN+rVV10 relaxation in VASP, with steps from PET-MAD, 2 runs (12 atoms): 330 to 446 s each on 8 vCPUs (Intel Xeon).", "a molecule's r²SCAN+rVV10 relaxation in VASP, and its single points in the other functionals (4 atoms): 344 s on 16 vCPUs (Intel Xeon)."]}